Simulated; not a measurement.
{"what": "The least recoil energy that knocks F off a surface, as in sputtering and in the ion step of plasma atomic layer etching", "surface": "Mo(110), with half a layer of O in threefold hollows (2×1), then modified (added F: 4 in the cell, or 3.6 per nm²)", "kick": "It's given to the F atom, along the outward normal.", "series": "Other records change the material, its ending, the modifier, its coverage, the kicked atoms or the angle.", "method": "Born–Oppenheimer molecular dynamics in plane-wave PAW DFT, with r²SCAN in VASP, a cutoff of 400 eV and no dipole correction. It has a shifted 2×2 mesh, Gaussian smearing of 0.2 eV, whose free energy it follows, and the PAW files F, Mo and O.", "search": "The kicked atoms are given one common velocity, and the rest start still, at 0 K. Velocity Verlet moves them on VASP's forces, with no thermostat and a time step that keeps each move under about 0.1 Å. As bonds stretch, the electrons are solved again from spin-polarised starts, and a lower state is taken. A trial near the threshold then goes back to about where that state became the lower. The energy that it still gains is added to the outward motion of the kicked atoms and their ligands. A trial ends once the leading atom has turned back, or has come clear, with whatever it carries, by 2.5 Å more than the covalent radii's sum and at least 4 Å, or by 0.8 Å less once it's over the whole slab and pulled by under 0.2 eV/Å. One that does neither in 1.6 ps or 700 steps, or that nears the slab's next image, counts as not leaving. One that is clear counts as leaving if it has energy to spare. That is its kinetic energy along the normal, less the binding that remains and the numerical drift of the total energy, of which a hot molecule, or one with atoms that weren't kicked, is charged only its rise's share. The binding comes from the slab and the fragment calculated apart, each neutral and as it stands. Kicks are tried until one that takes it off and one that doesn't lie within 6%. That assumes that a stronger kick never does less, which can fail where the atom runs into others or can take them with it. Where that seemed likely, a weaker kick was tried too.", "limits": "This is one site and one direction, and counts only the first flight. What leaves is taken to be neutral, and the electrons stay in their lowest state that was found. Their total spin is free to change, which a real flight may be too quick for, and would then cost more. There are no vibrations, which would spread the threshold, and no spin–orbit coupling, which would lower it for a heavy open-shell atom. It isn't the ion energy at which sputtering begins, since an ion passes on only part of its energy, and that has to be turned outwards.", "check_against_measurements": "Three thresholds in r²SCAN were checked against electron-beam damage. A threshold's largest part is the energy to free an atom, which was checked by 24 elements' cohesive energies, without zero-point or spin–orbit terms. In r²SCAN those are a mean of 0.36 eV (6%) off, and the differences between elements 0.51 eV (25%), of which 94% have the right sign. The three thresholds meet the marks that were set beforehand, but those differences miss theirs, of 20%, so a comparison between elemental solids is rough. Its bonds to other elements weren't checked.", "slab": "Mo₆₄F₄O₈, over 112 Å². The slab was cut from the bulk crystal, with 4 atomic layers. The lowest 2 are held at the bulk's places. Of the surface before its modification: The pattern of O is borrowed from W(110). The modified layer is the lowest, in r²SCAN+rVV10 in our DFT code, of those that learned potentials proposed after 7,495 trial structures. A plasma leaves a layer that is less ordered, and often thicker. Its lattice is r²SCAN+rVV10's, from our DFT code. Its free atoms were relaxed in r²SCAN in VASP, to a largest force of 0.04 eV/Å.", "threshold_in_r²SCAN": {"eV": 5.13, "between_eV": [5.02, 5.296], "found": "where the spare energy vanishes, by interpolation", "the_F_leaves_just_above_it_as": "F", "ratio_to_the_frozen_removal_energy": 1.04}, "the_kicked_atoms": {"about": "In r²SCAN, before the kick. Bonds are judged by distance, up to 1.25 times the covalent radii's sum, but none is counted between a compound's cations, and only one for an H on a non-metal. Bader's charges scatter by about 0.1 e between like atoms.", "kicked_mass_Da": 19.0, "depth_of_the_F_under_the_highest_atom_Å": 0.0, "bonds_to_the_rest_Å": {"F–Mo": [2.12, 2.3, 2.3]}, "Bader_charges_e": {"the_kicked_F": -0.68, "mean_of_the_atoms_that_hold_it": {"Mo": 0.6}}}, "frozen_removal_energy": {"about": "The energy to take the kicked atoms far away with every atom frozen, theirs and the slab's, as single points on the r²SCAN structure. The slab and the free atoms are each neutral, and each the lowest that a few starting spins led to. The other methods start from r²SCAN's electronic states, and only rVV10 has long-range dispersion. Nothing relaxes, so it's more than a desorption energy.", "eV": {"r²SCAN": 4.95, "r²SCAN+rVV10": 5.06, "PBEsol": 5.26, "RPBE": 4.46}, "the_methods": "agree that it costs energy", "spread_eV": 0.8, "spread_%_of_r²SCAN's": 16.2, "moments_in_r²SCAN_μB": {"free F": 1, "the slab that is left": 0.0}}, "trials_in_r²SCAN": [{"kick_eV": 5.02, "outcome": "F comes clear, but would fall back", "after_fs": 77, "steps_calculated": 35, "highest_rise_Å": 2.93, "kinetic_energy_along_the_normal_eV": 0.46, "binding_that_remains_eV": 0.68, "spare_eV": -0.12, "gained_by_changes_of_spin_state_eV": 0.01, "drift_of_the_total_energy_%_of_the_kick": -1.9}, {"kick_eV": 5.296, "outcome": "F leaves", "after_fs": 67, "steps_calculated": 33, "highest_rise_Å": 2.92, "kinetic_energy_along_the_normal_eV": 0.85, "binding_that_remains_eV": 0.67, "spare_eV": 0.19, "gained_by_changes_of_spin_state_eV": 0.01, "drift_of_the_total_energy_%_of_the_kick": 0.0}, {"kick_eV": 7.229, "outcome": "F leaves", "after_fs": 46, "steps_calculated": 33, "highest_rise_Å": 2.95, "kinetic_energy_along_the_normal_eV": 2.86, "binding_that_remains_eV": 0.67, "spare_eV": 2.16, "gained_by_changes_of_spin_state_eV": 0.02, "drift_of_the_total_energy_%_of_the_kick": 0.4}], "the_slowest_flight_that_left": {"about": "In r²SCAN, after the kick of 5.296 eV. The rise, the kinetic energy and the pull are along the normal, for the centre of mass of the kicked atoms with any ligands that hung on them, less any that have broken away. Their moment is that within the PAW spheres, which hold only part of it.", "columns": ["fs", "rise_Å", "kinetic_energy_eV", "the_cell's_potential_energy_eV", "pull_back_eV_per_Å", "moment_μB"], "rows": [[7.57, 0.54, 4.36, 0.92, 2.73, 0.0], [16.35, 1.07, 2.93, 2.31, 2.49, 0.0], [25.29, 1.51, 1.96, 3.24, 1.87, 0.0], [38.72, 2.04, 1.23, 3.93, 0.81, 0.33], [54.82, 2.57, 0.95, 4.23, 0.33, 0.47]], "hardest_pull_eV_per_Å": 2.79, "at_a_rise_of_Å": 0.71, "as_F_comes_clear": {"angle_from_the_normal_deg": 6, "kinetic_energy_of_its_sideways_motion_eV": 0.01, "kinetic_energy_of_the_slab_eV": 0.09, "largest_move_of_an_atom_of_the_slab_Å": 0.14}}, "least_energy_of_a_particle_that_could_give_the_kick": {"about": "By the kinematics of one elastic head-on collision, from the r²SCAN threshold. They hold only for one direct hit from behind the atom, as by an electron that has crossed a thin foil, and aren't thresholds for a plasma's ions.", "an_ion_eV": {"He": 8.92, "Ne": 5.13, "Ar": 5.87, "Kr": 8.51, "Xe": 11.6}, "an_electron_keV": 42.6}, "tests_of_the_method": {"The frozen removal energy in r²SCAN on a Γ-centred 3×3 mesh": {"eV": 4.96, "difference_eV": 0.01, "difference_%": 0.2}}, "structure": {"about": "In Å, with atoms counted from 0.", "cell": [[10.891, 0.0, 0.0], [-3.63, 10.268, 0.0], [0.0, 0.0, 22.1]], "symbols": ["Mo", "Mo", "Mo", "Mo", "Mo", "Mo", "Mo", "Mo", "Mo", "Mo", "Mo", "Mo", "Mo", "Mo", "Mo", "Mo", "Mo", "Mo", "Mo", "Mo", "Mo", "Mo", "Mo", "Mo", "Mo", "Mo", "Mo", "Mo", "Mo", "Mo", "Mo", "Mo", "Mo", "Mo", "Mo", "Mo", "Mo", "Mo", "Mo", "Mo", "Mo", "Mo", "Mo", "Mo", "Mo", "Mo", "Mo", "Mo", "O", "O", "O", "O", "F", "F", "Mo", "Mo", "Mo", "Mo", "Mo", "Mo", "Mo", "Mo", "Mo", "Mo", "Mo", "Mo", "Mo", "Mo", "Mo", "Mo", "O", "O", "O", "O", "F", "F"], "positions": [[0.908, 1.284, 2.0], [0.0, 3.851, 2.0], [-0.908, 6.418, 2.0], [-1.815, 8.985, 2.0], [3.63, 1.284, 2.0], [2.723, 3.851, 2.0], [1.815, 6.418, 2.0], [0.908, 8.985, 2.0], [6.353, 1.284, 2.0], [5.446, 3.851, 2.0], [4.538, 6.418, 2.0], [3.63, 8.985, 2.0], [9.076, 1.284, 2.0], [8.168, 3.851, 2.0], [7.261, 6.418, 2.0], [6.353, 8.985, 2.0], [1.815, 2.567, 4.223], [0.908, 5.134, 4.223], [0.0, 7.701, 4.223], [2.723, 0.0, 4.223], [4.538, 2.567, 4.223], [3.63, 5.134, 4.223], [2.723, 7.701, 4.223], [5.446, 0.0, 4.223], [7.261, 2.567, 4.223], [6.353, 5.134, 4.223], [5.446, 7.701, 4.223], [8.168, 0.0, 4.223], [-0.908, 2.567, 4.223], [-1.815, 5.134, 4.223], [-2.723, 7.701, 4.223], [0.0, 0.0, 4.223], [2.702, 3.87, 6.414], [1.813, 6.446, 6.45], [5.429, 3.872, 6.479], [4.52, 6.429, 6.495], [8.167, 3.877, 6.45], [7.24, 6.438, 6.414], [-0.018, 3.863, 6.495], [-0.923, 6.439, 6.479], [3.542, 5.136, 8.664], [2.553, 7.891, 8.674], [6.327, 5.14, 8.652], [5.426, 7.676, 8.669], [8.906, 5.325, 8.675], [8.081, 7.702, 8.663], [0.887, 5.11, 8.669], [-0.025, 7.709, 8.652], [4.958, 6.051, 9.829], [4.069, 8.661, 9.826], [-0.469, 6.096, 9.825], [-1.395, 8.619, 9.828], [6.897, 8.679, 10.124], [2.359, 6.112, 10.124], [0.887, 9.005, 6.414], [-0.002, 11.58, 6.45], [3.614, 9.007, 6.479], [2.705, 11.564, 6.495], [6.352, 9.011, 6.45], [5.425, 11.572, 6.414], [-1.833, 8.997, 6.495], [-2.738, 11.574, 6.479], [1.727, 10.271, 8.664], [0.737, 13.025, 8.674], [4.511, 10.274, 8.653], [3.611, 12.81, 8.669], [7.091, 10.459, 8.675], [6.266, 12.836, 8.663], [-0.928, 10.244, 8.669], [-1.84, 12.843, 8.652], [3.143, 11.185, 9.829], [2.253, 13.795, 9.826], [-2.284, 11.23, 9.825], [-3.21, 13.753, 9.828], [5.082, 13.813, 10.123], [0.544, 11.246, 10.124]], "held_atoms": [0, 1, 2, 3, 4, 5, 6, 7, 8, 9, 10, 11, 12, 13, 14, 15, 16, 17, 18, 19, 20, 21, 22, 23, 24, 25, 26, 27, 28, 29, 30, 31], "kicked_atoms": [52], "direction_of_the_kick": [0, 0, 1], "moves_of_over_0.2_Å_by_the_end_of_the_trial_at_5.296_eV": {"F 52": [0.08, -0.14, 2.92]}}, "run_times": ["r²SCAN relaxation in VASP (76 atoms): 1,444 s on 32 vCPUs (AMD EPYC).", "single point in VASP (r²SCAN), 7 runs (75 to 76 atoms): 431 to 1,071 s each on 32 vCPUs (AMD EPYC, Intel Xeon).", "single points of a free atom or molecule in VASP, in several spin states (r²SCAN) (1 atoms): 45 s on 16 vCPUs (AMD EPYC).", "a leg of a r²SCAN trajectory in VASP, 9 runs (76 atoms): 3,390 to 7,693 s each on 32 vCPUs (AMD EPYC, Intel Xeon).", "single points in VASP (r²SCAN, r²SCAN+rVV10, PBEsol, RPBE), 2 runs (75 to 76 atoms): 534 to 541 s each on 32 vCPUs (AMD EPYC).", "single points of a free atom or molecule in VASP, in several spin states (r²SCAN, r²SCAN+rVV10, PBEsol, RPBE) (1 atoms): 59 s on 16 vCPUs (AMD EPYC).", "r²SCAN single point in VASP, with Bader's charges by critic2 (76 atoms): 283 s on 32 vCPUs (AMD EPYC)."]}